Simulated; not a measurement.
{"formula": "Cu2NiAsO6", "space_group": "C2/c", "property": "orbital make-up of the electronic states", "method": {"name": "r²SCAN+U (U = 3 eV on Cu and 2.4 eV on Ni), with Löwdin's projections of the states", "program": "our DFT code", "known_error": "In our tests on eleven compounds of Cr to Ni, VASP's U, which acts on other orbitals than our DFT code's, gave the d states 1 to 9 points more of the valence edge, in one made the lowest empty state another band's, and moved the d states' centre up by up to 0.4 eV and the anion's p down by up to 0.6 in the five where those were compared, while another choice of orbitals often changes a share by 10 to 60% of itself."}, "notes": ["Our DFT code projects the states on free atoms' orbitals, made orthogonal by Löwdin's method, and our own script averages over energy, so counts and shares are approximate.", "A shell's centre is the mean energy of the middle 80% of its filled states, over all its element's atoms, and its marks are the means around their 10% and 90% points. Its count includes its share of the bonds, so a formally empty shell has one too.", "What a shell has below the lowest energy that is counted, as in the 2s bands of N, O and F, is left out, so its count can be short.", "Energies are from the valence-band top, and states are counted down to −12 eV, or −17 for As 4s. A shell may have gaps between its marks, so its centre is a mean and needn't be a level. Weight in a distant band can pull a mark far out, and the centre too.", "The U lowers the filled states of the shell that it acts on and raises the empty ones, so these figures depend on its size.", "The shares of the highest filled and the lowest empty state are means over any states that are degenerate with them. Those within 0.3 eV can differ, since a flatter band nearby can outweigh that state.", "The rest of the states lies in shells that aren't named, such as most elements' outer s, or in no orbital, as between the atoms. Most metals' empty p shells aren't projected on, so their neighbours' counts and shares take in part of that weight.", "The remaining notes are on the crystal's structure and ground state.", "In our tests on ten oxides and oxychlorides of divalent Cu, the gap in r²SCAN with a U missed measured ones by 0.4 eV on average, and was from 1.0 too narrow to 0.4 too wide.", "r²SCAN+U can choose the wrong magnetic order, or give one to a crystal that really has none.", "Where Cu is beyond divalent, the gap and the moments can be false: r²SCAN with a U gave both to LaCuO₃, whose films are paramagnetic metals (Wang et al., arXiv:2504.07369, 2025)."], "caution": "The crystal's structure or ground state is in some doubt; see the notes after the results.", "structure": {"cell": {"a": 9.624, "b": 8.345, "c": 4.977, "beta": 83.57}, "sites": [["Cu", "8f", 0.2269, 0.1318, 0.236], ["Ni", "4e", 0, 0.4201, 0.25], ["As", "4e", 0, 0.777, 0.25], ["O", "8f", 0.1108, 0.2685, 0.0342], ["O", "8f", 0.1047, 0.411, 0.5863], ["O", "8f", 0.1218, 0.0963, 0.585]], "relaxed_in": "r²SCAN+U (U = 3 eV on Cu and 2.4 eV on Ni)", "starting_structure": "a calculated one from the Alexandria database"}, "values": {"filled_shells": {"Cu 3d": {"electrons_per_atom": 9.2, "centre_eV": -3.26, "lower_mark_eV": -5.5, "upper_mark_eV": -1.4}, "Ni 3d": {"electrons_per_atom": 8.1, "centre_eV": -3.34, "lower_mark_eV": -6.0, "upper_mark_eV": -1.4}, "As 4s": {"electrons_per_atom": 0.7, "centre_eV": -9.44, "lower_mark_eV": -9.9, "upper_mark_eV": -5.5}, "As 4p": {"electrons_per_atom": 1.2, "centre_eV": -5.56, "lower_mark_eV": -7.0, "upper_mark_eV": -2.4}, "O 2p": {"electrons_per_atom": 5.0, "centre_eV": -3.25, "lower_mark_eV": -6.6, "upper_mark_eV": -0.6}}, "shares_within_0.3_eV_of_the_valence_band_top_percent": {"O 2p": 73, "Cu 3d": 15, "Ni 3d": 9, "the rest": 3}, "shares_within_0.3_eV_of_the_conduction_band_bottom_percent": {"O 2p": 57, "Ni 3d": 35, "Cu 3d": 4, "the rest": 3}, "shares_of_the_highest_filled_state_percent": {"O 2p": 71, "Cu 3d": 14, "Ni 3d": 12, "the rest": 3}, "shares_of_the_lowest_empty_state_percent": {"O 2p": 55, "Ni 3d": 37, "Cu 3d": 3, "As 4p": 1, "the rest": 4}}, "ground_state": {"method": "r²SCAN+U", "program": "our DFT code", "energy_above_hull_meV_per_atom": 92, "magnetic_order": "antiferromagnetic"}, "notes_on_the_results": {"notes": ["The remaining notes are on the crystal's structure and ground state.", "The crystal's relaxation moved far from the starting structure.", "The electrons with a U may settle in several states, and this is the lowest that a search found in this cell."]}, "run_times": {"this_property": ["Our DFT code, r²SCAN+U single point with density of states (20 atoms, 80 k-points, 891-point k-mesh for the density of states, spin-polarised): 2.8 min on 16 vCPUs (AMD EPYC)."]}}